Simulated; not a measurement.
{"formula": "La2Pd4AlSn", "space_group": "P-3m1", "property": "Bader charges", "method": {"name": "r²SCAN, with Bader's analysis of the density", "program": "our DFT code", "known_error": "In our tests on over 100 crystals, our DFT code's and VASP's mean charges of an element differed by 0.01 e in the median, and by about 0.3 e at most, in perchlorates, where our DFT code's match a calculation with all the electrons."}, "notes": ["Sites are numbered by element in the order of the structure's list, and are given only where an element's atoms differ by 0.05 e or more.", "A Bader charge is not an oxidation state: in a salt it's usually smaller, and in an alloy it also counts how the atoms share the space.", "Our own script averages the atoms' charges, and gives any maximum of the density on a bond between two like atoms of a non-metal or metalloid to those atoms.", "Electrons between the atoms, as in an electride, count as an atom's unless the density has a maximum there.", "The values leave out spin–orbit coupling."], "structure": {"cell": {"a": 4.54, "c": 9.649}, "sites": [["La", "2d", "1/3", "2/3", 0.2479], ["Pd", "2d", "1/3", "2/3", 0.5773], ["Pd", "2d", "1/3", "2/3", 0.9373], ["Al", "1a", 0, 0, 0], ["Sn", "1b", 0, 0, 0.5]], "relaxed_in": "r²SCAN", "starting_structure": "a calculated one from the Open Quantum Materials Database"}, "values": {"mean_charges_e": {"La": 1.57, "Pd": -1.1, "Al": 1.15, "Sn": 0.1}, "charges_of_unlike_sites_e": {"Pd1": -0.86, "Pd2": -1.33}, "mean_basin_volumes_Å3": {"La": 21.9, "Pd": 23.1, "Al": 13.2, "Sn": 22.9}}, "ground_state": {"method": "r²SCAN", "program": "our DFT code", "energy_above_hull_meV_per_atom": 61, "magnetic_order": "none"}, "run_times": {"this_property": ["Our DFT code, r²SCAN single point with Bader charges (8 atoms, 605 k-points): 16 s on 4 vCPUs (AMD EPYC)."]}}